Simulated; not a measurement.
{"formula": "TlAsS2", "space_group": "P2_1/c", "property": "relaxed structure and ground state", "method": {"name": "PBEsol", "program": "dft", "in_general": "The crystal is relaxed with density functional theory in a plane-wave PAW code, using PBEsol, a GGA functional, with spin. DFT starts from a learned potential's guess (PET-MAD or PET-OMat) where that lies near the starting structure, and from the starting structure too where the guess goes far. A few collinear magnetic orders are tried wherever a moment survives, and the relaxation keeps the starting symmetry unless such an order lowers it. All this is at 0 K, for perfectly ordered crystals, without zero-point energy, spin–orbit coupling, a Hubbard U or long-range dispersion forces.", "caveats": ["Spin–orbit coupling, which is left out, may narrow this gap. In our tests on 202 insulators with thallium, pooled over methods from PBE and r²SCAN to hybrids and G₀W₀, it took 0.15 eV off the gap in the median, and up to 1.0."]}, "structure": {"cell": {"a": 6.046, "b": 11.251, "c": 12.129, "beta": 104.64}, "sites": [["Tl", "4e", 0.1617, 0.1822, 0.0582], ["Tl", "4e", 0.2756, 0.561, 0.9007], ["As", "4e", 0.2305, 0.6679, 0.1914], ["As", "4e", 0.4505, 0.088, 0.8632], ["S", "4e", 0.1926, 0.5638, 0.6503], ["S", "4e", 0.2613, 0.0403, 0.677], ["S", "4e", 0.2874, 0.6807, 0.3775], ["S", "4e", 0.4077, 0.2079, 0.333]], "relaxed_in": "PBEsol", "starting_structure": "a measured one from the Crystallography Open Database", "before_relaxation": {"space_group": "P2_1/c", "cell": {"a": 6.114, "b": 11.313, "c": 12.296, "beta": 104.21}, "sites": [["Tl", "4e", 0.1628, 0.1879, 0.0523], ["Tl", "4e", 0.2644, 0.5557, 0.8989], ["As", "4e", 0.227, 0.6649, 0.1948], ["As", "4e", 0.466, 0.0863, 0.8647], ["S", "4e", 0.188, 0.557, 0.651], ["S", "4e", 0.271, 0.039, 0.683], ["S", "4e", 0.285, 0.689, 0.378], ["S", "4e", 0.425, 0.212, 0.333]]}}, "values": {"volume_Å3_per_atom": 24.95, "density_g_per_cm3": 5.71, "formation_energy_eV_per_atom": -0.251, "band_gap_eV": 1.32, "least_direct_gap_eV": 1.44, "magnetic_order": "none"}, "measured": ["Measured at an unlisted temperature: a = 6.114 Å, b = 11.313 Å, c = 12.296 Å and β = 104.21° (Balić-Žunić et al., Neues Jahrbuch für Mineralogie, Abhandlungen 168, 213, 1995; COD 9011731). The relaxed volume is 3.2% smaller. In the measured cell, the relaxed fractional coordinates put every atom within 0.12 Å of its measured place."], "notes_on_the_results": {"notes": ["Relaxed TlAsS₂: space group P2_1/c, 32 atoms in the primitive cell, 24.95 Å³ per atom, 5.71 g/cm³", "Neighbours: Tl1 has 6 S at 2.97 to 3.43 Å and 1 As at 3.44 Å [1 more S at 3.64 Å]. Tl2 has 5 S at 2.92 to 3.28 Å and 1 Tl at 3.43 Å [1 more S at 3.56 Å]. As1 has 3 S (1 at 2.20, 1 at 2.32 and 1 at 2.36 Å) [AsS₃ trigonal pyramid]. As2 has 3 S (1 at 2.22, 1 at 2.32 and 1 at 2.33 Å) and 1 Tl at 3.44 Å. S1 and S3 have 1 As at 2.20 to 2.22 Å and 3 Tl at 2.92 to 3.22 Å. S2 has 2 As at 2.32 and 2.36 Å (101° apart) and 3 Tl (1 at 3.15, 1 at 3.18 and 1 at 3.43 Å). S4 has 2 As at 2.32 and 2.33 Å (98° apart) and 2 Tl at 3.28 and 3.30 Å.", "DFT ends in this structure both from the starting structure and from a learned potential's guess.", "Formation energy: −0.251 eV per atom, from hcp Tl (space group P6_3/mmc), grey As (space group R-3m) and orthorhombic S₈ (space group Fddd).", "Magnetism: no moments survive from a start with parallel spins.", "Band gap (PBEsol): 1.32 eV, indirect, from a point near k = (0.42, 0, −0.37) to Γ. The least direct gap is 1.44 eV, at a point near k = (0.49, 0, −0.15). Spin–orbit coupling, which is left out, may narrow this gap. In our tests on 202 insulators with thallium, pooled over methods from PBE and r²SCAN to hybrids and G₀W₀, it took 0.15 eV off the gap in the median, and up to 1.0. Here k is in the reciprocal axes of the conventional cell."]}, "run_times": {"this_calculation": ["The learned potential PET-MAD, first guess at the structure, which DFT may not use (32 atoms): 12 s on 4 vCPUs (Intel Xeon).", "PBEsol single point, 2 runs (32 atoms, 12 k-points, spin-polarised): 81 to 83 s each on 4 vCPUs (Intel Xeon).", "PBEsol relaxation, 4 runs (32 atoms): from 22 s (12 k-points, 6 steps) to 70 s (12 k-points, 11 steps) on 16 vCPUs, summing to 2.5 min.", "PBEsol single point with band energies, 3 runs (32 atoms, 12 k-points): from 17 s (bands at 47 k-points) to 46 s (bands at 63 k-points) on 16 vCPUs, summing to 88 s.", "Together these used 75 vCPU-minutes."]}}